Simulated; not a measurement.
{"formula": "BaSrCa2Ni", "space_group": "P4/mmm", "property": "Bader charges", "method": {"name": "r²SCAN, with Bader's analysis of the density", "program": "our DFT code", "known_error": "In our tests on over 100 crystals, our DFT code's and VASP's mean charges of an element differed by 0.01 e in the median, and by about 0.3 e at most, in perchlorates, where our DFT code's match a calculation with all the electrons."}, "notes": ["A Bader charge is not an oxidation state: in a salt it's usually smaller, and in an alloy it also counts how the atoms share the space.", "Our own script averages the atoms' charges, and gives any maximum of the density on a bond between two like atoms of a non-metal or metalloid to those atoms.", "Electrons between the atoms, as in an electride, count as an atom's unless the density has a maximum there."], "values": {"mean_charges_e": {"Ba": 0.73, "Sr": 0.1, "Ca": 0.86, "Ni": -2.55}, "mean_basin_volumes_Å3": {"Ba": 38.0, "Sr": 52.2, "Ca": 27.7, "Ni": 55.0}}, "structure": {"cell": {"a": 5.772, "c": 6.021}, "sites": [["Ba", "1a", 0, 0, 0], ["Sr", "1c", 0.5, 0.5, 0], ["Ca", "2e", 0, 0.5, 0.5], ["Ni", "1b", 0, 0, 0.5]], "relaxed_in": "r²SCAN", "starting_structure": "a calculated one from the Alexandria database"}, "ground_state": {"method": "r²SCAN", "program": "our DFT code", "energy_above_hull_meV_per_atom": 88, "magnetic_order": "none"}, "run_times": {"this_property": ["Our DFT code, r²SCAN single point with Bader charges (5 atoms, 432 k-points): 26 s on 4 vCPUs (Intel Xeon)."]}}